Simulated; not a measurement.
{"formula": "NaLiIrCl6", "space_group": "P-31c", "property": "electric field gradients and quadrupole couplings", "method": {"name": "r²SCAN", "program": "dft", "known_error": "These runs use the DFT code's usual PAW data, as the ground state did."}, "notes": ["The gradients are for atoms at rest. Vzz is the tensor's principal value of largest size. A coupling is the size of eQVzz/h, for the isotope's tabulated quadrupole moment Q (Stone, IAEA, INDC(NDS)-0833, 2021).", "Spin–orbit coupling is left out, which can move the gradients at and beside Ir. In our tests it moved some heavy elements' by next to nothing, and Bi's in Bi₂Se₃ by over half.", "The gradients are those of the magnetic state, whose order, uneven filling of the orbitals or slight distortion can give a site a gradient or an asymmetry that the structure's symmetry forbids. Where it makes a site's atoms differ, the largest is given. An NQR line leaves out the hyperfine field of that order, which would split it.", "The gradient at Ir depends on how its open d shell is filled, which spin–orbit coupling, left out here, can change. In our tests on four salts of Fe with nearly degenerate d orbitals, the splittings were mostly 1.6 to 3 times too large.", "The remaining notes are on the crystal's structure and ground state.", "Without a U, r²SCAN can turn an insulating oxide or halide with moments into a metal.", "The magnetic orders were compared without spin–orbit coupling, which is strong on Ir, and can change which is lowest.", "r²SCAN can give a metal moments that are too large, or that the real one lacks, and can choose the wrong order."], "caution": "Some of these results are doubtful; see the notes after them.", "values": {"sites": {"Na": {"Vzz_1e21_V_per_m2": -0.22, "asymmetry": 0.0, "isotope": "23Na", "quadrupole_coupling_size_MHz": 0.562, "highest_NQR_line_MHz": 0.281}, "Li": {"Vzz_1e21_V_per_m2": 0.02}, "Ir": {"Vzz_1e21_V_per_m2": 28.0, "asymmetry": 0.0, "Vzz_axis": "along c", "isotope": "191Ir", "quadrupole_coupling_size_MHz": 553, "highest_NQR_line_MHz": 277}, "Cl": {"Vzz_1e21_V_per_m2": 21.0, "asymmetry": 0.2, "isotope": "35Cl", "quadrupole_coupling_size_MHz": 41.4, "highest_NQR_line_MHz": 20.9}}}, "structure": {"cell": {"a": 6.333, "c": 11.803}, "sites": [["Na", "2b", 0, 0, 0], ["Li", "2c", "1/3", "2/3", 0.25], ["Ir", "2d", "2/3", "1/3", 0.25], ["Cl", "12i", 0.0249, 0.3719, 0.637]], "relaxed_in": "r²SCAN", "starting_structure": "a calculated one from the Alexandria database"}, "ground_state": {"method": "r²SCAN", "program": "dft", "energy_above_hull_meV_per_atom": 15, "magnetic_order": "ferromagnetic", "kind_of_order_is_decided_in_this_method": false}, "notes_on_the_results": {"notes": ["By Löwdin's projections in the DFT code, Ir's d orbitals hold 7.38 electrons, and dxy + dx²−y² − (dxz + dyz)/2 − dz² is +0.36, with z along the axis of Vzz. These counts move charge from anions to cations, so they compare only between sites with like neighbours, and to about 0.03 electron. A positive imbalance makes Vzz more positive, but uneven p orbitals, which aren't counted, often outweigh it.", "The gradient at Ir is less sure than the known error says.", "At Na, Li and Cl, a coarser mesh of k-points may change the gradient by up to a quarter, or by 0.04 × 10²¹ V/m² where it is small.", "At Li the asymmetry comes out as 0.00, and 7Li's coupling and highest NQR line as 0.016 and 0.008 MHz. Only Vzz is given as a value, and it shows only that the gradient is near zero, since in a metal so small a one may be mostly the k-mesh's noise.", "The remaining notes are on the crystal's structure and ground state.", "The magnetic order is undecided, since the lowest states are too close to rank with confidence.", "The Ir ions lie on a symmetry axis and, by a rough count from the net moment, may have their d level partly filled. Uniform strains that split it led to no clearly lower state, but no run started from a Jahn–Teller distortion that alternates from ion to ion. So r²SCAN could have missed a gap that needs such a distortion, or an order of the orbitals or charges.", "We don't give the band gap with spin–orbit coupling, which is in doubt."]}, "run_times": {"this_property": ["r²SCAN single point with electric field gradients (18 atoms, 600 k-points, spin-polarised): 69 s on 16 vCPUs (Intel Xeon).", "r²SCAN single point with electric field gradients on a coarser k-mesh as a check (18 atoms, 320 k-points, spin-polarised): 3.1 min on 4 vCPUs (Intel Xeon).", "r²SCAN single point (18 atoms, 384 k-points, spin-polarised): 79 s on 16 vCPUs (Intel Xeon).", "Together these used 52 vCPU-minutes."]}}